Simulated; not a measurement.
{"formula": "Ba2Cu2ThS5", "space_group": "C2/m", "property": "elastic stiffness", "method": {"name": "r²SCAN, from the stresses under strains of about 1% with the atoms relaxed, at 0 K", "program": "dft", "known_error": "In our tests of r²SCAN on semiconductors and insulators without moments, the bulk modulus was typically 6% from the measured one (167 crystals), and the shear modulus 4%, mostly too high (57)."}, "notes": ["The constants are the independent ones, in Voigt's notation, with x along a and y in the plane of a and b.", "The first three moduli are a polycrystal's, as Hill's means of Reuss's and Voigt's bounds, and they give the sound speeds and the Debye temperature. The hydrostatic bulk modulus is a single crystal's, in the limit of zero pressure. The minimum conductivity is Cahill's estimate of what vibrations alone would carry in the same solid fully disordered, at high temperature, and isn't the crystal's.", "An elastically stable crystal can still have unstable vibrations.", "The values leave out spin–orbit coupling.", "The remaining notes are on the crystal's structure and ground state.", "r²SCAN puts Cu's and Ag's filled d levels too high, so such a compound's gap is typically 0.6 to 1.1 eV too narrow, and can close."], "values": {"bulk_modulus_GPa": 52.8, "shear_modulus_GPa": 30.0, "young_modulus_GPa": 75.6, "poisson_ratio": 0.26, "elastically_stable": true, "elastic_constants_GPa": {"C11": 77.0, "C12": 37.8, "C13": 40.4, "C22": 114, "C23": 22.6, "C33": 89.7, "C44": 28.6, "C55": 31.2, "C66": 38.0, "C15": -2.1, "C25": 0.8, "C35": -14.1, "C46": 5.0}, "density_g_per_cm3": 5.49, "hydrostatic_bulk_modulus_GPa": 52.1, "bulk_modulus_bounds_GPa": [52.1, 53.6], "shear_modulus_bounds_GPa": [28.4, 31.6], "universal_anisotropy_index": 0.59, "bulk_over_shear_modulus": 1.76, "young_moduli_along_x_y_z_GPa": [51.4, 95.2, 62.9], "linear_compressibilities_along_x_y_z_per_TPa": [6.71, 5.04, 7.43], "longitudinal_sound_speed_km_per_s": 4.11, "transverse_sound_speed_km_per_s": 2.34, "mean_sound_speed_km_per_s": 2.6, "debye_temperature_K": 268, "minimum_lattice_thermal_conductivity_W_per_m_K": 0.59}, "structure": {"cell": {"a": 13.657, "b": 4.128, "c": 9.44, "beta": 115.47}, "sites": [["Ba", "4i", 0.1759, 0, 0.6901], ["Cu", "4i", 0.4471, 0, 0.7014], ["Th", "2a", 0, 0, 0], ["S", "2d", 0, 0.5, 0.5], ["S", "4i", 0.1453, 0, 0.3127], ["S", "4i", 0.3867, 0, 0.0694]], "relaxed_in": "r²SCAN", "starting_structure": "a measured one from the Crystallography Open Database"}, "ground_state": {"method": "r²SCAN", "program": "dft", "energy_above_hull_meV_per_atom": 0, "magnetic_order": "none"}, "run_times": {"this_property": ["r²SCAN relaxation in a fixed cell for the elastic constants, 9 runs (10 atoms, 108 k-points): from 11 s (4 steps) to 24 s (5 steps) on 16 vCPUs (AMD EPYC), summing to 2.3 min."]}}